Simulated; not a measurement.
{"formula": "Cu3Al", "space_group": "I4/mmm", "property": "relaxed structure and formation energy", "method": {"name": "r²SCAN", "program": "dft", "known_error": "On alloys and other crystals with few anions or none in our tests, it missed measured formation enthalpies by 0.05 eV per atom and volumes by 1.5% on average. Its competing phases and elements may have used one too. Put on one zero, their energies agreed within 0.13 meV per atom in nine of ten, but about one magnetic run in fifty ended in another state."}, "notes": ["A learned potential took the relaxation's first steps, and DFT finished it. No distortion of lower symmetry was looked for, except any that an order of spins or orbitals brings, so the crystal may be unstable against one.", "The hull is built from a list of measured and predicted phases of these elements, in the same method. Most of those were relaxed by a learned potential and then loosely by DFT, which in a few left the potential's cell as it was.", "In our tests the cohesive energies of 22 transition metals missed by 0.4 eV per atom on average, and a compound carries its elements' errors in proportion.", "The states at the Fermi level are averaged over about 0.1 eV.", "A label such as Cu1 counts that element's sites, in the structure's order.", "The formation energy is relative to fcc Cu and fcc Al."], "structure": {"cell": {"a": 3.622, "c": 7.348}, "sites": [["Cu", "2a", 0, 0, 0], ["Cu", "4d", 0, 0.5, 0.25], ["Al", "2b", 0, 0, 0.5]], "relaxed_in": "r²SCAN", "before_relaxation": {"source": "a calculated one from the Alexandria database", "space_group": "I4/mmm", "cell": {"a": 3.671, "c": 7.408}, "sites": [["Cu", "2a", 0, 0, 0], ["Cu", "4d", 0, 0.5, 0.25], ["Al", "2b", 0, 0, 0.5]]}}, "values": {"formation_energy_eV_per_atom": -0.197, "energy_above_hull_meV_per_atom": 2, "cohesive_energy_eV_per_atom": 4.02, "band_gap_eV": 0.0, "states_at_fermi_level_per_eV_per_atom": 0.31, "unenhanced_sommerfeld_coefficient_mJ_per_K2_per_mol_of_atoms": 0.72, "density_g_per_cm3": 7.5, "volume_Å3_per_atom": 12.05, "magnetic_order": "none", "dimensions_of_bonding": 3, "is_polar": false, "nearest_neighbours_Å": {"Cu–Al": 2.56, "Cu–Cu": 2.56}, "neighbours": {"Cu1": "4 Al at 2.56 Å and 8 Cu at 2.58 Å [cuboctahedron]", "Cu2": "8 Cu (4 at 2.56 and 4 at 2.58 Å) and 4 Al at 2.58 Å [cuboctahedron]", "Al": "12 Cu (4 at 2.56 and 8 at 2.58 Å) [cuboctahedron]"}, "shortest_distances_of_other_pairs_Å": {"Al–Al": 3.62}, "lowest_mixture_of_other_formulas": [{"formula": "Cu10Al3", "space_group": "P6_3/m", "share_of_atoms": 0.75, "formation_energy_eV_per_atom": -0.188, "structure_is_by_analogy": true}, {"formula": "Cu9Al4", "space_group": "P-43m", "share_of_atoms": 0.25, "formation_energy_eV_per_atom": -0.23, "structure_is_from": "the Materials Project"}], "energy_above_that_mixture_meV_per_atom": 2}, "measured": ["Measured on Cu3Al (phase not stated): formation enthalpy -16.8 kcal/mol (298 K).", "Measured on Cu3Al (phase not stated): formation enthalpy -16.8 kcal/mol, or -0.182 eV/atom (298 K)."], "notes_on_the_results": {"notes": ["Another structure of this formula, one from the Materials Project in space group Pmmn, lies 3 meV per atom below the crystal, which counts as a tie, and has nearly the same volume.", "The relaxed crystal is itself among the listed phases, one built by analogy with a form of Cu₃Ga.", "No lower state came from starting with parallel spins."]}, "run_times": {"relaxation_and_ground_state": ["The learned potential PET-MAD, first guess at the structure, which DFT may not use (4 atoms): 14 s on 4 vCPUs (AMD EPYC).", "r²SCAN single point, 4 runs (4 atoms): from 4 s (800 k-points, light settings) to 6 s (800 k-points, spin-polarised, light settings) on 4 vCPUs (AMD EPYC), summing to 21 s.", "r²SCAN relaxation (4 atoms, 800 k-points, 6 steps): 8 s on 4 vCPUs (AMD EPYC).", "r²SCAN relaxation (4 atoms, 4,500 k-points, 6 steps): 8 s on 16 vCPUs (AMD EPYC).", "r²SCAN single point with band energies (4 atoms, 972 k-points, bands at 392 k-points): 11 s on 4 vCPUs (AMD EPYC).", "Together these used 5.7 vCPU-minutes."]}}